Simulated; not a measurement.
{"formula": "Ba4CuIr2O9", "space_group": "P1", "property": "Bader charges", "method": {"name": "r²SCAN+U (U = 3 eV on Cu), with Bader's analysis of the density", "program": "our DFT code", "known_error": "In our tests on over 100 crystals, our DFT code's and VASP's mean charges of an element differed by 0.01 e in the median, and by about 0.3 e at most, in perchlorates, where our DFT code's match a calculation with all the electrons."}, "notes": ["Sites are numbered by element in the order of the structure's list, and are given only where an element's atoms differ by 0.05 e or more.", "A Bader charge is not an oxidation state: in a salt it's usually smaller, and in an alloy it also counts how the atoms share the space.", "Our own script averages the atoms' charges, and gives any maximum of the density on a bond between two like atoms of a non-metal or metalloid to those atoms.", "The values leave out spin–orbit coupling.", "The remaining notes are on the crystal's structure and ground state.", "In our tests on ten oxides and oxychlorides of divalent Cu, the gap in r²SCAN with a U missed measured ones by 0.4 eV on average, and was from 1.0 too narrow to 0.4 too wide.", "r²SCAN+U can choose the wrong magnetic order, or give one to a crystal that really has none.", "Where Cu is beyond divalent, the gap and the moments can be false: r²SCAN with a U gave both to LaCuO₃, whose films are paramagnetic metals (Wang et al., arXiv:2504.07369, 2025)."], "caution": "The crystal's structure or ground state is in some doubt; see the notes after the results.", "values": {"mean_charges_e": {"Ba": 1.58, "Cu": 1.03, "Ir": 1.63, "O": -1.18}, "charges_of_unlike_sites_e": {"Ir1": 1.65, "Ir2": 1.63, "Ir3": 1.6, "Ir4": 1.6, "Ir5": 1.63, "Ir6": 1.65, "O1": -1.13, "O2": -1.18, "O3": -1.17, "O4": -1.17, "O5": -1.2, "O6": -1.14, "O7": -1.16, "O8": -1.2, "O9": -1.19, "O10": -1.19, "O11": -1.18, "O12": -1.2, "O13": -1.21, "O14": -1.2, "O15": -1.2, "O16": -1.19, "O17": -1.19, "O18": -1.19, "O19": -1.21, "O20": -1.15, "O21": -1.16, "O22": -1.19, "O23": -1.16, "O24": -1.17, "O25": -1.18, "O26": -1.17, "O27": -1.14}, "mean_basin_volumes_Å3": {"Ba": 23.0, "Cu": 12.2, "Ir": 11.7, "O": 13.1}}, "structure": {"cell": {"a": 8.138, "b": 10.196, "c": 10.22, "alpha": 60.27, "beta": 89.84, "gamma": 90}, "sites": [["Ba", "1a", 0, 0, 0], ["Ba", "1a", 0.0007, 0.6526, 0.6798], ["Ba", "1a", 0.2467, 0.3001, 0.0134], ["Ba", "1a", 0.2537, 0.0086, 0.659], ["Ba", "1a", 0.2529, 0.6572, 0.3652], ["Ba", "1a", 0.4947, 0.6804, 0.6824], ["Ba", "1a", 0.4992, 0.9682, 0.0308], ["Ba", "1a", 0.504, 0.3178, 0.3292], ["Ba", "1a", 0.7467, 0.6323, 0.3394], ["Ba", "1a", 0.7498, 0.3377, 0.9995], ["Ba", "1a", 0.7493, 0.9942, 0.6964], ["Ba", "1a", 0.9988, 0.3202, 0.3488], ["Cu", "1a", 0.26, 0.6029, 0.0636], ["Cu", "1a", 0.5003, 0.3253, 0.7324], ["Cu", "1a", 0.7404, 0.9331, 0.3992], ["Ir", "1a", 0.0863, 0.9926, 0.3374], ["Ir", "1a", 0.1536, 0.3285, 0.6683], ["Ir", "1a", 0.3943, 0.9911, 0.3383], ["Ir", "1a", 0.6058, 0.6625, 0.0058], ["Ir", "1a", 0.8464, 0.3271, 0.6707], ["Ir", "1a", 0.9139, 0.6662, 1.0019], ["O", "1a", 0.0014, 0.1708, 0.668], ["O", "1a", 0.0403, 0.8322, 0.8459], ["O", "1a", 0.0726, 0.6569, 0.1549], ["O", "1a", 0.0751, 0.5243, 0.9935], ["O", "1a", 0.2389, 0.8331, 0.5115], ["O", "1a", 0.2421, 0.1562, 0.3287], ["O", "1a", 0.2407, 0.9787, 0.184], ["O", "1a", 0.2843, 0.3322, 0.5042], ["O", "1a", 0.313, 0.4728, 0.6791], ["O", "1a", 0.3119, 0.1766, 0.8185], ["O", "1a", 0.4466, 0.5156, 1.0002], ["O", "1a", 0.4491, 0.6463, 0.166], ["O", "1a", 0.4696, 0.8287, 0.8534], ["O", "1a", 0.5291, 0.145, 0.1727], ["O", "1a", 0.552, 0.8315, 0.3545], ["O", "1a", 0.5525, -0.0018, 0.4848], ["O", "1a", 0.6857, 0.4754, 0.6725], ["O", "1a", 0.6896, 0.1798, 0.8278], ["O", "1a", 0.715, 0.3183, 0.5136], ["O", "1a", 0.758, 0.6724, 0.8396], ["O", "1a", 0.7589, 0.8178, 0.018], ["O", "1a", 0.7609, 0.4914, 0.1618], ["O", "1a", 0.9258, -0.0001, 0.4801], ["O", "1a", 0.927, 0.8387, 0.3482], ["O", "1a", 0.9598, 0.1486, 0.1722], ["O", "1a", 0.9993, 0.3314, 0.8314], ["O", "1a", 0.9987, 0.4864, 0.5123]], "relaxed_in": "r²SCAN+U (U = 3 eV on Cu)", "starting_structure": "a guess, made by putting other elements into another crystal's structure, and relaxing or resizing it with learned potentials"}, "ground_state": {"method": "r²SCAN+U", "program": "our DFT code", "energy_above_hull_meV_per_atom": 0, "magnetic_order": "ferromagnetic", "kind_of_order_is_decided_in_this_method": false}, "notes_on_the_results": {"notes": ["The remaining notes are on the crystal's structure and ground state.", "The magnetic order is undecided, since the lowest states are too close to rank with confidence.", "The ground state's band edges weren't searched for again with spin–orbit coupling, so its gap with that may be too wide."]}, "run_times": {"this_property": ["Our DFT code, r²SCAN+U single point with Bader charges (48 atoms, 64 k-points, spin-polarised): 9.5 min on 16 vCPUs (AMD EPYC)."]}}